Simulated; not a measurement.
{"formula": "Sm2MgIrO6", "space_group": "P2_1/c", "property": "altermagnetism and spin splitting", "method": {"name": "r²SCAN", "program": "our DFT code", "known_error": "Its classing of a given order agreed with a second analysis for all 137 antiferromagnets in our tests, so it is as sure as the calculated order and structure."}, "notes": ["These values belong to the calculated collinear order, which may well not be the real one, and another order would have others.", "The class leaves out the moments of the 4f electrons that are held in the core, and so holds only while those have no order of their own.", "The values leave out spin–orbit coupling.", "The remaining notes are on the crystal's structure and ground state.", "Sm is calculated as trivalent, with its 4f electrons held in the core, so their moment and levels are left out. Its PAW file is pslibrary's, regenerated with an added f projector that was set by agreement with VASP.", "Sm's empty 4f level may really lie below the conduction band, and narrow the gap.", "The ground state's values with spin–orbit coupling are our DFT code's without it, plus the changes that VASP finds in r²SCAN, since our DFT code can't add it with our PAW files that hold 4f electrons in the core.", "The magnetic orders were compared without spin–orbit coupling, which is strong on Ir, and can change which is lowest.", "r²SCAN can choose the wrong magnetic order, or give one to a crystal that really has none."], "caution": "The crystal's structure or ground state is in some doubt; see the notes after the results.", "structure": {"cell": {"a": 5.386, "b": 5.723, "c": 9.399, "beta": 125.06}, "sites": [["Sm", "4e", 0.27, 0.0689, 0.748], ["Mg", "2a", 0, 0, 0], ["Ir", "2d", 0.5, 0, 0.5], ["O", "4e", 0.1487, 0.0311, 0.2528], ["O", "4e", 0.2473, 0.7011, 0.0547], ["O", "4e", 0.3659, 0.2044, 0.053]], "relaxed_in": "r²SCAN", "starting_structure": "a calculated one from the Materials Project"}, "values": {"is_altermagnet_without_4f_moments": false, "largest_spin_moment_within_a_sphere_without_4f_moments_μB": 0.45, "best_other_order_less_best_altermagnet_meV_per_magnetic_atom": -4.4}, "ground_state": {"method": "r²SCAN", "program": "our DFT code", "energy_above_hull_meV_per_atom": 0, "magnetic_order_without_4f_moments": "antiferromagnetic"}, "notes_on_the_results": {"notes": ["In the calculated order, spins are opposed in all of the Ir–Ir pairs at 5.39 Å and in half at 5.50 Å. The real crystal's pattern can be another.", "It isn't an altermagnet, since a translation takes one spin's atoms to the other's, which makes the two spins' bands the same at every k-point. Of the orders that were searched, the best altermagnet lies 4.4 meV per Ir higher. That compares the best order of each sort on the structure and k-points of the search's rougher runs, and so leaves out what each gains by relaxing.", "The remaining notes are on the crystal's structure and ground state.", "The ground state's band edges weren't searched for again with spin–orbit coupling, so its gap with that may be too wide.", "Without a U, the gap in r²SCAN of a compound with moments on an open d shell can be several times too narrow.", "Spin–orbit coupling takes the ground state's largest spin moment from 0.45 to 0.28 μB, as VASP has it in r²SCAN."]}}